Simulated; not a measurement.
{"property": "XPS core-level shifts at a defect", "host": "wurtzite GaN", "formula": "GaN", "space_group": "P6_3mc", "defect": "Si on a site of Ga next to Zn on a site of Ga", "symbol": "Si_Ga–Zn_Ga(0)", "charge": 0, "series": ["Core-level shifts of Si in wurtzite GaN", "Core-level shifts of Zn in wurtzite GaN", "Core-level shifts of the host's atoms around a guest on a site of Ga next to Zn on a site of Ga in wurtzite GaN"], "method": "Every value is calculated by DFT, and not measured, in the plane-wave PAW program VASP 6.6.1. The cell has 156 sites, on a lattice from r²SCAN in our DFT code, with one mean-value k-point, a cutoff of 410 eV, a finer grid for the density than usual and the PAW files Ga_d_GW, N, Si_GW and Zn. The start is the lowest state of this charge in an earlier search of many sites, shapes and spins, in r²SCAN and HSE06. Its relaxation is in the meta-GGA r²SCAN, as a closed shell. That state's bonds, charges and core levels are used to choose at most three atoms, within 5.5 Å of the defect. On that structure, r²SCAN, the screened hybrid HSE06 and the GGA PBEsol give each one's binding energy as the difference of two total energies (ΔSCF), without and with a whole core hole. Its electron leaves the cell, the valence electrons relax, and the atoms and the other core electrons are held. The hole has no spin, and there is no spin–orbit coupling. Such an energy holds a constant of the PAW file, so only its shift is given, from a reference in the same supercell. Our own code aligns each cell with the perfect one by its far atoms' core levels, and takes out the potential of a charged defect's images, as Kumagai and Oba's point charges (Phys. Rev. B 89, 195205) in the crystal's calculated static permittivity. Bader charges are from critic2, with the smooth valence density summed in the whole density's basins, so they can differ from all-electron ones. The warm-ups start from neutral atoms' density, which in a charged cell draws a harmless warning from VASP's mixer (BRMIX).", "definitions": "A positive shift is to a higher binding energy. It's that between two peaks of one sample, with one Fermi level, in the limit of few defects. A defect that moves the Fermi level also moves all the peaks together, which isn't counted. A charged defect's own potential is counted, with no screening by free carriers or by a nearby defect of the other sign. The initial-state part is from the Kohn–Sham core level in the ground state, and the screening part is the rest, which is negative where the electrons screen the hole better than at the reference. The final state is the one that an SCF with a closed shell reached, and there are no satellites, widths or intensities. Few atoms lie beside a dilute defect, so a shift doesn't show that its peak could be seen. A small v is a vacancy.", "lab_check": "This method missed its lab check, whose mark was a mean miss of 25%. On 36 shifts of a host's atom with one or two known bonds changed, r²SCAN's mean miss was 0.63 eV, or 56% of the measured shifts' mean size (59% in HSE06 and 52% in PBEsol). Of the 34 that were measured at 0.3 eV or more, it gave 33 the right sign and 1 almost no shift, but it gave the smaller shift of Si–H in silicon the wrong sign. All are lines of O, C, Si, Ge or As, so no metal's line was checked, and none was measured at a lone defect in a bulk crystal. They are of the same bond at a surface, at an interface or in a film, where its strain, screening and charge differ. Our shift was too large in 13 of the 14 where our defect was charged (mostly O–H), and too small in 15 of the 22 where it was neutral. On 6 shifts between two forms of a guest, mostly in heavily doped or implanted samples, r²SCAN's mean miss was 2.55 eV (89%), with every sign right. Most of that miss is from two shifts in SiO₂ between forms of opposite charge, which it made about 2.5 times too large.", "known_error": "In our tests in r²SCAN, a cell about twice as large moved 35 shifts at 16 charged defects by a mean 0.02 eV (1.5% of their mean size) and at most 0.08, and 12 shifts at 6 neutral ones by a mean 0.04 eV (6%) and at most 0.15, at a deep defect in silicon. A cutoff of 600 eV with harder PAW files for the light elements moved 20 shifts by a mean 0.01 eV (0.7%). Like atoms' core levels in the perfect cells differ by up to 0.04 eV, and mostly by under 0.01, so a shift of under 0.1 eV means little. Searching 61 defects again, with three times the random moves, found a lower state at 7 of their 183 stable charges (4%).", "notes": ["In our tests on a few gas molecules, the frozen core of this PAW file for Si made Si 2p shifts about 10% larger than all-electron ΔSCF's in PySCF with bonds to F or Cl, and about 20% with bonds to O."], "lines": [{"line": "Si 2p", "atom": "Si1", "which": "the defect's own Si", "neighbours_in_r²SCAN": "4 N at 1.74 to 1.79 Å", "Bader_charge_in_r²SCAN_e": 3.04, "against": "the line of Si_Ga(+1) in the same crystal", "shift_eV": {"r²SCAN": -0.51, "HSE06": -0.52, "PBEsol": -0.5}, "agreement_between_methods": "The three methods agree on the sign. They span 0.02 eV, or 4% of their mean size.", "parts_in_r²SCAN_eV": {"initial_state": -0.52, "screening": 0.01}, "alignment_and_images_included_in_r²SCAN_eV": -0.37, "reference_sites_in_r²SCAN": [{"neighbours": "4 N at 1.78 to 1.79 Å", "Bader_charge_e": 3.04}]}, {"line": "Zn 2p", "atom": "Zn2", "which": "the defect's own Zn", "neighbours_in_r²SCAN": "4 N at 2.00 to 2.10 Å", "Bader_charge_in_r²SCAN_e": 1.1, "against": "the line of Zn_Ga(-1) in the same crystal", "shift_eV": {"r²SCAN": 0.56, "HSE06": 0.57, "PBEsol": 0.54}, "agreement_between_methods": "The three methods agree on the sign. They span 0.03 eV, or 5% of their mean size.", "parts_in_r²SCAN_eV": {"initial_state": 0.54, "screening": 0.02}, "alignment_and_images_included_in_r²SCAN_eV": 0.34, "reference_sites_in_r²SCAN": [{"neighbours": "4 N at 2.02 Å", "Bader_charge_e": 1.1}]}, {"line": "N 1s", "atom": "N3", "which": "the N whose bonds the defect changes most, or one of several such, which is on or near a site of its own, 1.7 Å from the nearest part of the defect", "neighbours_in_r²SCAN": "1 Si at 1.74 Å, 2 Ga at 1.96 to 1.97 Å and 1 Zn at 2.10 Å", "Bader_charge_in_r²SCAN_e": -1.88, "against": "the line of N in the perfect crystal", "shift_eV": {"r²SCAN": 0.05, "HSE06": 0.04, "PBEsol": 0.03}, "agreement_between_methods": "The three methods agree that it's within 0.1 eV of zero. They span 0.02 eV.", "parts_in_r²SCAN_eV": {"initial_state": -0.1, "screening": 0.15}, "alignment_and_images_included_in_r²SCAN_eV": -0.03, "reference_sites_in_r²SCAN": [{"neighbours": "4 Ga at 1.95 Å", "Bader_charge_e": -1.61}]}], "structure_in_r²SCAN": {"shape": "One Si lies on a 4-fold site of Ga, with 4 N at 1.74 to 1.79 Å. One Zn lies on a 4-fold site of Ga, with 4 N at 2.00 to 2.10 Å. Those two atoms are 3.18 Å apart.", "largest_force_eV_per_Å": 0.02, "triplet_above_the_closed_shell_at_this_structure_and_k_point_eV": 3.1, "nearest_and_most_shifted_atoms": {"columns": "atom, x, y and z (Å from the defect's middle), Bader charge (e), and initial-state shift (eV; Ga 2p, N 1s, Si 2p and Zn 2p) from its own site in the perfect crystal, or for one of the defect's own atoms from its reference", "rows": ["Si1 -0.806 -1.372 -0.011 +3.04 -0.52", "Zn2 0.806 1.372 0.011 +1.10 +0.54", "N3 -0.859 0.263 -0.612 -1.88 -0.10", "N4 0.654 -2.219 -0.590 -1.86 +0.41", "N5 -2.258 -2.244 -0.585 -1.85 +0.41", "N6 -0.798 -1.381 1.782 -1.85 +0.39", "N7 2.444 0.433 -0.663 -1.60 -0.53", "N8 0.789 3.266 -0.662 -1.60 -0.50", "N9 0.800 1.379 2.021 -1.60 -0.48", "Ga10 2.377 -1.343 0.004 +1.61 +0.03", "Ga11 -0.792 0.439 -2.575 +1.62 +0.07", "Ga12 -0.780 0.475 2.568 +1.61 +0.03", "Ga13 -2.377 1.348 0.002 +1.62 +0.07", "Ga14 -2.366 -2.288 -2.594 +1.61 +0.23", "Ga15 -3.962 -1.362 0.005 +1.61 +0.24", "Ga16 2.384 0.473 2.593 +1.62 -0.18", "Ga17 0.775 -4.124 0.006 +1.61 +0.23"]}, "references": {"Si_Ga(+1)": "One Si lies on a 4-fold site of Ga, with 4 N at 1.78 to 1.79 Å.", "Zn_Ga(-1)": "One Zn lies on a 4-fold site of Ga, with 4 N at 2.02 Å."}, "primitive_cell_Å": ["3.1839 0.0000 0.0000", "-1.5920 2.7574 0.0000", "0.0000 0.0000 5.1846"], "supercell_matrix": [[3, -1, 1], [-2, -3, 2], [1, -2, -2]], "nearest_image_Å": 12.6}, "run_times": ["r²SCAN relaxation in VASP, with core levels and a triplet's single point, 3 runs (156 atoms): 846 to 1,095 s each on 16 vCPUs (AMD EPYC).", "r²SCAN relaxation of the perfect cell in VASP, with core levels (156 atoms): 701 s on 16 vCPUs (AMD EPYC).", "r²SCAN single point in VASP, and its Bader charges in critic2, 4 runs (156 atoms): 563 to 705 s each on 16 vCPUs (AMD EPYC, Intel Xeon).", "r²SCAN single points without a core hole and with each, in VASP, from a semilocal warm-up, 4 runs (156 atoms): 641 to 2,541 s each on 16 vCPUs (AMD EPYC, Intel Xeon).", "HSE06 single point without a core hole, in VASP, from a semilocal warm-up, 4 runs (156 atoms): 2,467 to 3,015 s each on 16 vCPUs (AMD EPYC).", "HSE06 single point with a core hole, in VASP, from a semilocal warm-up, 6 runs (156 atoms): 1,726 to 3,186 s each on 16 vCPUs (AMD EPYC, Intel Xeon).", "PBEsol single points without a core hole and with each, in VASP, from a semilocal warm-up, 4 runs (156 atoms): 357 to 1,381 s each on 16 vCPUs (AMD EPYC).", "PBEsol single point without a core hole, in VASP, from a semilocal warm-up (156 atoms): 181 s on 16 vCPUs (Intel Xeon)."]}